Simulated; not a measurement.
{"material": "amorphous GeO₂", "defect": "Ir in place of Ge", "method": "These results are calculated by density functional theory, in the hybrid HSE06 unless a key names another functional. The film is modelled by 6 periodic cells, with no surface, which were chosen from 11 for a low energy and a wide gap. First the learned potential PET-MAD-S 1.6 quenched them from the melt at about 60 K/ps, with springs to keep hot anions from pairing. r²SCAN then aged each by keeping whichever of over 100 local disturbances lowered it, and r²SCAN+rVV10 relaxed it to zero stress. Plain r²SCAN then relaxed its atoms once more. Each site is a random Ge atom of a cell. The film only relaxes about the defect, and isn't melted or annealed with it, so an impurity that was there during growth may be bonded otherwise. Our plane-wave PAW DFT code relaxed each charge at fixed volume and spin, first in r²SCAN (500 eV) from distorted starts and from the neighbouring charges' structures, and then in HSE06 (450 eV) from the best of those, at the k-point (¼, ¼, ¼), with Γ too for the band edges. Spin–orbit coupling and zero-point motion are left out. Charged cells have Kumagai and Oba's correction, and vertical levels that of Gake et al., both in our own code, with the film's dielectric constants from perturbation theory in r²SCAN, at Γ in one to three of its cells.", "known_error": "In our tests, mostly on vacancies, H and main-group guests in oxides and nitrides, a site's thermodynamic level in HSE06 moved by 0.05 eV in VASP at the same structures (root mean square), by 0.2 in a cell four times as large, and by 0.2 with 60% more starts, which moved a mean of six sites by 0.1. Most hardly moved, and a few by 1 eV or more. Those starts moved HSE06's vertical levels by 0.4 eV, and formation energies in both HSE06 and r²SCAN by 0.2, apart from two sites in Si₃N₄. Where we compared them, HSE06's gaps of such cells lay from about 1.5 eV under measured ones (SiO₂ and AlN) to about 1 over (Nb₂O₅), so whether a level near an edge is in a real film's gap isn't settled.", "check_against_measurements": "In HSE06, eleven vertical levels in amorphous oxides were 0.9 eV from measured absorption, photoemission and detrapping energies (root mean square), which misses our bar of 0.6, though an absorption also has the attraction that these leave out. The error in a change was 1.2 eV, against 2.1 for predicting none. HSE06's thermodynamic levels in two silicate glasses failed against redox potentials in melts: under 80% of pairs were in order, and changes were worse than predicting none. A melt compensates each charge and these cells don't, and the errors follow the defect's charge, by about 1 eV for each unit.", "definitions": "A level is the Fermi level at which two relaxed charges are equal in energy, whatever barrier lies between them. A vertical level keeps the atoms of its first charge, and has no attraction between electron and hole. Each method's edges are its own highest filled and lowest empty levels of the same cell with nothing added. They can be tail states, and they and the film's own traps can lie on the miscoordinated atoms that a fast quench leaves. U is the level at which a charge gains an electron less that at which it loses one. It is given only at sites where every carrier is on or beside the defect, and the spin on the Ir changes in both steps with no bond between anions made or broken, so its mean needn't be the difference of the mean levels. A carrier counts as spread if under about half of it lies in a sphere of 15 atoms' volume. So small a cell can't hold a shallow, hydrogen-like state. A state with no unpaired electron is spin-restricted. Each method has its own state of each charge, which is the lowest that it found, except that one with a spread carrier has to be 0.7 eV lower to count, and one with a carrier trapped elsewhere 0.5 eV. Charges that weren't tried can be lower, as the film itself can trap further carriers. A bond is any contact within 0.45 Å of the covalent radii's sum that no third atom bridges at over 80°. Formation energies have the Fermi level at the method's own valence edge, and exchange atoms with fcc Ir and Ge. They leave out what the glass itself gained, where undoing the defect shows a gain. If the Ir held all the change, its formal valence would be the charge plus 4. An atom's spin or share is that in its Voronoi cell.", "charges_tried": ["+1", "0", "−1", "−2"], "charges_left_out_as_too_large_for_the_cell": ["−3"], "site": "4 of 6", "place_angstrom": [8.56, 6.64, -0.04], "bonds_of_the_Ge_that_was_there_in_r2scan": "O at 1.73, O at 1.73, O at 1.75, O at 1.75 Å", "the_host_cells_atoms_by_number_of_bonds_in_r2scan": {"Ge": {"4": 35, "5": 1}, "O": {"2": 71, "3": 1}}, "structure_before_relaxing_made_from_the_r2scan_host": {"lattice_angstrom": [[11.869, 0.055, -0.05], [0.055, 12.059, -0.165], [-0.05, -0.165, 12.231]], "positions_angstrom": {"Ge1": [2.55, 2.88, 2.69], "Ge2": [0.16, 8.13, 9.55], "Ge3": [2.22, 9.86, 6.77], "Ge4": [2.23, 8.12, 4.3], "Ge5": [9.19, 2.96, 6.04], "Ge6": [11.21, 7.44, 3.66], "Ge7": [11.16, 3.97, 8.07], "Ge8": [5.9, 1.23, 11.0], "Ge9": [8.82, 8.25, 9.52], "Ge10": [4.68, 5.85, 8.45], "Ge11": [6.89, 10.37, 10.67], "Ge12": [6.5, 4.24, 6.69], "Ge13": [1.86, 4.73, -0.04], "Ge14": [11.54, 9.73, 1.49], "Ge15": [11.7, 7.22, 0.14], "Ge16": [7.9, 3.45, 0.23], "Ge17": [6.11, 8.48, 0.77], "Ge18": [5.13, 2.55, 4.39], "Ge19": [2.1, 11.96, 1.6], "Ge20": [2.7, 9.53, 9.87], "Ge21": [6.92, 7.27, 6.94], "Ge22": [1.34, 5.29, 4.46], "Ge23": [8.05, 2.07, 3.3], "Ge24": [4.08, 11.91, 5.46], "Ge25": [1.48, 6.04, 7.77], "Ge26": [4.33, 10.14, 2.8], "Ge27": [8.66, 8.74, 4.87], "Ge28": [9.0, 0.45, 7.82], "Ge29": [9.6, 11.22, 3.54], "Ge30": [2.97, 0.39, 11.22], "Ge31": [4.07, 6.73, 11.26], "Ge32": [6.05, 11.85, 8.08], "Ge33": [10.84, 10.35, 6.32], "Ge34": [0.94, 2.29, 9.94], "Ge35": [9.85, 2.2, 10.27], "O36": [4.37, 1.22, 11.84], "O37": [3.28, 5.21, 11.53], "O38": [9.49, 7.68, 3.72], "O39": [2.87, 8.48, 5.87], "O40": [5.21, 7.05, 7.27], "O41": [9.08, 0.69, 3.06], "O42": [11.48, 9.03, -0.09], "O43": [8.48, 9.67, 10.5], "O44": [2.34, 1.27, 9.86], "O45": [1.59, 5.37, 6.18], "O46": [4.82, 11.51, 6.96], "O47": [8.25, 10.3, 4.19], "O48": [10.06, 11.11, 7.69], "O49": [2.01, 1.22, 2.9], "O50": [0.86, 10.82, 2.06], "O51": [10.17, 6.46, 0.57], "O52": [7.54, 5.65, 6.63], "O53": [7.71, 5.16, 0.26], "O54": [5.86, 9.32, 11.59], "O55": [7.14, 8.13, 5.43], "O56": [6.97, 11.96, 11.39], "O57": [2.97, 5.57, 8.55], "O58": [11.41, 1.43, 10.43], "O59": [11.81, 8.03, 2.08], "O60": [10.42, 8.44, 8.9], "O61": [5.25, 6.39, 10.01], "O62": [7.65, 2.96, 6.9], "O63": [6.16, 10.44, 9.09], "O64": [4.88, 11.04, 4.17], "O65": [0.99, 5.97, 0.82], "O66": [6.55, 1.58, 4.04], "O67": [5.6, 1.16, 9.27], "O68": [3.53, 10.83, 10.68], "O69": [0.2, 6.82, 10.7], "O70": [10.42, 4.11, 6.49], "O71": [7.63, 2.86, 1.83], "O72": [0.49, 8.37, 4.62], "O73": [2.22, 3.44, 1.09], "O74": [8.57, 6.8, 10.47], "O75": [0.52, 10.03, 7.06], "O76": [4.27, 3.02, 2.95], "O77": [3.05, 8.03, 10.7], "O78": [5.58, 4.02, 5.22], "O79": [4.06, 1.57, 5.38], "O80": [1.22, 7.71, 8.17], "O81": [4.9, 7.24, 0.55], "O82": [5.77, 9.34, 2.24], "O83": [9.91, 8.88, 6.08], "O84": [9.36, 2.65, 11.87], "O85": [0.59, 2.75, 8.27], "O86": [3.69, 11.22, 1.59], "O87": [1.74, 0.5, 0.17], "O88": [1.66, 3.67, 3.96], "O89": [2.48, 11.26, 5.71], "O90": [5.43, 4.32, 8.06], "O91": [10.85, 11.23, 4.78], "O92": [9.81, 1.43, 6.62], "O93": [7.74, 8.15, 8.17], "O94": [8.78, 1.07, 9.45], "O95": [2.99, 9.04, 3.05], "O96": [2.46, 6.46, 3.79], "O97": [8.94, 3.17, 4.34], "O98": [7.73, 7.87, 0.89], "O99": [10.05, 10.32, 2.1], "O100": [0.96, 9.63, 10.01], "O101": [9.92, 3.64, 9.26], "O102": [11.85, 5.51, 8.38], "O103": [7.47, 12.08, 7.09], "O104": [0.98, 3.76, 10.89], "O105": [3.17, 9.77, 8.22], "O106": [11.57, 5.76, 3.92], "O107": [6.6, 2.77, 11.36], "Ir108": [8.56, 6.64, -0.04]}}, "gap_in_hse06_ev": 5.14, "gap_in_r2scan_ev": 3.87, "levels": [{"charges": "+1/0", "above_valence_edge_in_hse06_ev": 1.84, "below_conduction_edge_in_hse06_ev": 3.29, "above_valence_edge_in_r2scan_ev": 1.07}, {"charges": "0/−1", "above_valence_edge_in_hse06_ev": 3.45, "below_conduction_edge_in_hse06_ev": 1.69, "above_valence_edge_in_r2scan_ev": 2.51}, {"charges": "−1/−2", "above_valence_edge_in_hse06_ev": 3.98, "below_conduction_edge_in_hse06_ev": 1.16, "above_valence_edge_in_r2scan_ev": 3.11}], "vertical_levels": [{"from_charge": "+1", "to_charge": "0", "above_valence_edge_in_hse06_ev": 3.87, "below_conduction_edge_in_hse06_ev": 1.26}, {"from_charge": "0", "to_charge": "+1", "above_valence_edge_in_hse06_ev": 0.44, "below_conduction_edge_in_hse06_ev": 4.7}, {"from_charge": "0", "to_charge": "−1", "above_valence_edge_in_hse06_ev": 4.91, "below_conduction_edge_in_hse06_ev": 0.23}, {"from_charge": "−1", "to_charge": "0", "above_valence_edge_in_hse06_ev": 1.52, "below_conduction_edge_in_hse06_ev": 3.61}, {"from_charge": "−1", "to_charge": "−2", "above_valence_edge_in_hse06_ev": 5.31, "below_conduction_edge_in_hse06_ev": -0.17, "notes_on_hse06": ["Here it lies within the conduction band."]}, {"from_charge": "−2", "to_charge": "−1", "above_valence_edge_in_hse06_ev": 2.16, "below_conduction_edge_in_hse06_ev": 2.98}], "u_by_charge_in_hse06_ev": {"0": 1.61, "−1": 0.53}, "states_in_hse06": [{"charge": "+1", "unpaired_electrons": 0, "carriers": "on or beside the defect", "lowest_of_the_charges_tried_at_fermi_levels": "below 1.84 eV", "formation_energy_in_r2scan_ev": 4.37, "correction_included_in_hse06_ev": 0.38, "bonds_of_the_added_Ir": "O at 1.80, O at 1.80, O at 1.86, O at 1.86 Å", "other_minima": [{"uncorrected_energy_over_this_in_hse06_ev": 0.09, "unpaired_electrons": 2}, {"uncorrected_energy_over_this_in_hse06_ev": 0.69, "unpaired_electrons": 4}], "unpaired_electrons_tried_in_either_method": [0, 2, 4], "starts": {"HSE06": 3, "r²SCAN": 15}, "largest_force_ev_per_angstrom": 0.027, "relaxed_positions_of_atoms_that_moved_over_0.15_angstrom": {"Ge2": [0.02, 8.13, 9.39], "Ge7": [11.3, 3.83, 8.18], "Ge8": [5.95, 1.14, 11.3], "Ge9": [8.73, 8.24, 9.33], "Ge14": [11.68, 9.78, 1.58], "Ge15": [11.77, 7.36, 0.1], "Ge16": [8.1, 3.37, 0.22], "Ge17": [5.89, 8.54, 0.77], "Ge19": [2.16, 11.96, 1.86], "Ge20": [2.54, 9.49, 9.83], "Ge21": [6.85, 7.34, 6.76], "Ge22": [1.19, 5.3, 4.52], "Ge23": [8.21, 2.29, 3.26], "Ge24": [4.16, 11.91, 5.61], "Ge26": [4.42, 10.12, 3.07], "Ge27": [8.58, 8.8, 4.65], "Ge29": [9.61, 11.34, 3.4], "Ge30": [2.99, 0.22, 11.4], "Ge31": [3.93, 6.73, 11.19], "Ge32": [6.02, 12.06, 8.25], "Ge33": [10.79, 10.33, 6.14], "Ge34": [1.03, 2.17, 10.03], "Ge35": [9.97, 1.92, 10.27], "O36": [4.42, 0.9, 12.09], "O38": [9.37, 7.73, 3.49], "O41": [9.11, 0.83, 2.95], "O42": [11.84, 9.15, -0.03], "O43": [8.46, 9.5, 10.51], "O44": [2.48, 1.24, 10.08], "O46": [4.63, 11.91, 7.27], "O47": [8.25, 10.39, 3.99], "O48": [9.78, 10.91, 7.43], "O49": [1.91, 1.31, 2.99], "O50": [1.03, 10.71, 2.33], "O52": [7.53, 5.76, 6.5], "O53": [8.12, 4.93, -0.62], "O55": [7.07, 8.23, 5.28], "O56": [7.1, 11.88, 11.54], "O58": [11.55, 1.23, 10.48], "O60": [10.31, 8.39, 8.66], "O61": [5.18, 6.52, 9.98], "O62": [7.76, 3.08, 7.02], "O63": [6.23, 10.57, 9.14], "O64": [5.03, 10.8, 4.55], "O65": [1.01, 6.06, 0.69], "O66": [6.58, 1.8, 3.66], "O67": [5.75, 1.29, 9.57], "O68": [3.4, 10.66, 10.76], "O69": [-0.18, 6.93, 10.64], "O70": [10.57, 4.03, 6.61], "O71": [8.24, 3.43, 1.94], "O72": [0.44, 8.49, 4.48], "O74": [8.42, 6.7, 10.21], "O76": [4.15, 3.2, 3.04], "O77": [2.8, 7.94, 10.63], "O79": [4.19, 1.48, 5.21], "O80": [1.09, 7.65, 8.07], "O81": [4.69, 7.33, 0.5], "O83": [9.95, 8.83, 5.76], "O84": [9.35, 2.23, 11.86], "O85": [0.72, 2.59, 8.36], "O86": [3.79, 11.37, 2.03], "O87": [1.78, 0.33, 0.37], "O88": [1.42, 3.72, 3.93], "O93": [7.6, 8.25, 8.04], "O94": [8.91, 0.81, 9.44], "O95": [3.15, 8.93, 3.12], "O96": [2.3, 6.45, 3.8], "O97": [9.01, 3.22, 4.48], "O98": [7.51, 7.73, 0.89], "O99": [10.16, 10.48, 1.97], "O100": [0.8, 9.63, 9.85], "O101": [10.04, 3.4, 9.32], "O102": [11.99, 5.35, 8.55], "O103": [7.32, 12.28, 7.11], "O106": [11.42, 5.86, 4.08], "O107": [6.5, 2.62, 11.99]}}, {"charge": "0", "unpaired_electrons": 3, "carriers": "on or beside the defect", "lowest_of_the_charges_tried_at_fermi_levels": "above 1.84 eV and below 3.45 eV", "formation_energy_in_r2scan_ev": 5.44, "bonds_of_the_added_Ir": "O at 1.86, O at 1.86, O at 1.87, O at 1.87 Å", "atoms_with_most_spin": [{"atom": "Ir108", "spin": 1.87}, {"atom": "O74", "spin": 0.28, "from_the_added_atom_angstrom": 1.9, "bonds": "Ge at 1.75, Ir at 1.86 Å"}, {"atom": "O53", "spin": 0.27, "from_the_added_atom_angstrom": 1.9, "bonds": "Ge at 1.73, Ir at 1.87 Å"}, {"atom": "O51", "spin": 0.25, "from_the_added_atom_angstrom": 1.9, "bonds": "Ge at 1.75, Ir at 1.86 Å"}], "other_minima": [{"uncorrected_energy_over_this_in_hse06_ev": 0.44, "unpaired_electrons": 3}, {"uncorrected_energy_over_this_in_hse06_ev": 0.56, "unpaired_electrons": 1}], "unpaired_electrons_tried_in_either_method": [1, 3, 5], "starts": {"HSE06": 3, "r²SCAN": 28}, "largest_force_ev_per_angstrom": 0.027, "relaxed_positions_of_atoms_that_moved_over_0.15_angstrom": {"Ge2": [0.28, 8.18, 9.43], "Ge8": [5.87, 1.46, 11.04], "Ge9": [8.9, 8.56, 9.68], "Ge11": [6.89, 10.62, 10.61], "Ge14": [11.49, 9.55, 1.49], "Ge15": [11.73, 7.07, -0.15], "Ge16": [7.94, 3.34, 0.4], "Ge17": [5.91, 8.62, 0.76], "Ge21": [6.94, 7.28, 7.19], "Ge23": [7.97, 1.95, 3.37], "Ge27": [8.67, 8.72, 5.05], "Ge32": [5.98, 12.08, 8.12], "O37": [3.29, 5.28, 11.71], "O38": [9.44, 7.55, 3.99], "O40": [5.23, 7.13, 7.52], "O41": [9.02, 0.61, 3.18], "O42": [11.56, 8.87, -0.11], "O43": [8.48, 10.22, 9.99], "O45": [1.77, 5.35, 6.19], "O46": [4.68, 12.02, 7.04], "O49": [1.78, 1.21, 2.87], "O50": [0.88, 10.6, 1.98], "O51": [10.29, 6.07, -0.26], "O53": [8.16, 4.96, 0.96], "O54": [6.21, 9.37, 11.57], "O55": [7.18, 8.34, 5.84], "O56": [6.91, 12.16, 11.42], "O59": [11.47, 7.87, 2.1], "O61": [5.25, 6.22, 10.2], "O63": [5.91, 10.69, 9.16], "O64": [4.91, 11.03, 4.32], "O66": [6.45, 1.59, 4.16], "O67": [5.71, 1.43, 9.3], "O69": [0.54, 6.86, 10.54], "O71": [7.49, 2.46, 1.8], "O74": [8.73, 7.94, 11.31], "O77": [3.2, 7.98, 10.22], "O79": [3.85, 1.63, 5.18], "O80": [1.22, 7.72, 8.0], "O81": [4.4, 7.81, 0.48], "O82": [5.77, 9.56, 2.2], "O86": [3.64, 11.35, 1.76], "O93": [7.79, 7.72, 8.63], "O98": [7.03, 7.32, 1.0], "O104": [1.12, 3.76, 10.8], "O105": [3.2, 9.97, 8.14], "O106": [11.59, 5.74, 4.1], "O107": [6.57, 2.98, 11.5], "Ir108": [8.55, 6.62, 0.17]}}, {"charge": "−1", "unpaired_electrons": 2, "carriers": "on or beside the defect", "lowest_of_the_charges_tried_at_fermi_levels": "above 3.45 eV and below 3.98 eV", "formation_energy_in_r2scan_ev": 7.96, "correction_included_in_hse06_ev": 0.16, "bonds_of_the_added_Ir": "O at 1.71, O at 1.93, O at 1.94, Ge at 2.48 Å", "atoms_with_most_spin": [{"atom": "Ir108", "spin": 1.07}, {"atom": "O98", "spin": 0.52, "from_the_added_atom_angstrom": 1.7, "bonds": "Ir at 1.71 Å"}, {"atom": "O51", "spin": 0.19, "from_the_added_atom_angstrom": 1.9, "bonds": "Ge at 1.77, Ir at 1.94 Å"}, {"atom": "O53", "spin": 0.15, "from_the_added_atom_angstrom": 1.9, "bonds": "Ge at 1.75, Ir at 1.93 Å"}], "other_minima": [{"uncorrected_energy_over_this_in_hse06_ev": 0.08, "unpaired_electrons": 2}, {"uncorrected_energy_over_this_in_hse06_ev": 0.1, "unpaired_electrons": 0}], "unpaired_electrons_tried_in_either_method": [0, 2, 4], "starts": {"HSE06": 3, "r²SCAN": 18}, "largest_force_ev_per_angstrom": 0.017, "relaxed_positions_of_atoms_that_moved_over_0.15_angstrom": {"Ge1": [2.34, 2.98, 2.6], "Ge2": [0.31, 8.23, 9.22], "Ge3": [2.13, 9.79, 6.27], "Ge4": [2.36, 8.11, 3.55], "Ge6": [10.24, 6.98, 3.31], "Ge8": [5.96, 1.05, 11.16], "Ge9": [9.18, 8.14, 9.79], "Ge10": [4.57, 5.75, 8.68], "Ge11": [7.13, 10.21, 10.64], "Ge13": [1.46, 4.89, -0.06], "Ge14": [11.75, 9.49, 2.01], "Ge15": [11.3, 7.24, -0.39], "Ge17": [6.2, 8.32, 0.8], "Ge18": [4.96, 2.68, 4.34], "Ge19": [2.0, 11.83, 1.67], "Ge20": [2.85, 9.56, 9.36], "Ge21": [6.97, 7.25, 7.46], "Ge22": [1.0, 5.36, 4.25], "Ge24": [4.31, 11.89, 5.37], "Ge25": [1.45, 6.02, 7.52], "Ge26": [4.65, 10.11, 2.86], "Ge27": [8.56, 8.74, 5.2], "Ge28": [9.07, 0.46, 8.02], "Ge29": [9.42, 11.09, 3.46], "Ge30": [3.0, 0.22, 11.16], "Ge31": [3.75, 6.91, 11.33], "Ge33": [10.81, 10.52, 6.23], "Ge35": [9.95, 2.29, 10.39], "O36": [4.39, 0.95, 11.92], "O37": [2.53, 6.04, 12.18], "O38": [8.78, 7.28, 4.25], "O39": [1.91, 8.41, 5.23], "O40": [5.28, 7.15, 7.88], "O41": [8.67, 0.47, 2.92], "O42": [11.46, 8.73, 0.45], "O43": [8.78, 9.77, 10.3], "O45": [1.45, 5.39, 5.93], "O46": [4.85, 11.7, 7.0], "O47": [8.16, 10.15, 4.27], "O49": [2.01, 1.3, 2.68], "O50": [0.47, 11.15, 2.08], "O51": [9.47, 6.59, 1.76], "O52": [7.33, 5.78, 6.57], "O54": [6.59, 8.79, 11.46], "O55": [7.28, 8.56, 6.37], "O56": [6.99, 11.73, 11.49], "O57": [2.91, 5.47, 8.25], "O58": [11.55, 1.69, 10.68], "O59": [13.52, 9.01, 2.19], "O60": [10.52, 8.42, 8.72], "O61": [4.73, 5.78, 10.41], "O62": [7.55, 3.03, 6.81], "O63": [6.31, 10.33, 9.08], "O64": [5.29, 11.11, 4.15], "O65": [-0.08, 5.64, 0.37], "O66": [6.4, 1.79, 3.93], "O67": [5.73, 1.06, 9.43], "O68": [3.67, 10.86, 10.17], "O69": [0.51, 7.13, 10.54], "O71": [7.85, 3.15, 2.02], "O72": [-0.48, 8.21, 3.36], "O73": [1.96, 3.62, 1.02], "O74": [9.64, 7.08, 11.1], "O75": [0.59, 10.39, 6.77], "O76": [4.04, 3.24, 2.97], "O77": [3.34, 8.04, 10.07], "O78": [5.38, 4.09, 5.28], "O80": [1.22, 7.72, 7.8], "O81": [4.57, 7.77, 0.48], "O82": [6.04, 9.69, 1.88], "O83": [10.11, 8.94, 5.97], "O86": [3.57, 11.08, 1.91], "O87": [1.85, 0.06, 0.11], "O88": [1.32, 3.71, 3.79], "O89": [2.78, 11.07, 5.26], "O91": [10.55, 11.48, 4.78], "O92": [9.86, 1.58, 6.95], "O93": [7.9, 7.34, 8.93], "O94": [8.96, 1.05, 9.66], "O95": [4.04, 8.6, 3.5], "O96": [2.1, 6.38, 3.37], "O97": [9.07, 2.85, 4.41], "O98": [6.19, 6.55, 2.74], "O99": [10.04, 10.15, 2.17], "O100": [1.12, 9.72, 9.64], "O103": [7.55, 12.14, 7.24], "O104": [1.39, 3.94, 10.62], "O105": [3.19, 9.6, 7.65], "O106": [11.15, 5.63, 3.94], "O107": [6.58, 2.58, 11.66], "Ir108": [7.54, 6.44, 1.7]}}, {"charge": "−2", "unpaired_electrons": 3, "carriers": "on or beside the defect", "lowest_of_the_charges_tried_at_fermi_levels": "above 3.98 eV", "formation_energy_in_r2scan_ev": 11.07, "correction_included_in_hse06_ev": 0.78, "bonds_of_the_added_Ir": "O at 1.75, O at 2.02, O at 2.17, O at 2.29, Ge at 2.45 Å", "atoms_with_most_spin": [{"atom": "Ir108", "spin": 1.77}, {"atom": "O98", "spin": 0.95, "from_the_added_atom_angstrom": 1.7, "bonds": "Ir at 1.75 Å"}, {"atom": "O51", "spin": 0.12, "from_the_added_atom_angstrom": 2.3, "bonds": "Ge at 1.75, Ge at 1.90, Ir at 2.29 Å"}], "other_minima": [{"uncorrected_energy_over_this_in_hse06_ev": 0.1, "unpaired_electrons": 3}], "unpaired_electrons_tried_in_either_method": [1, 3], "starts": {"HSE06": 2, "r²SCAN": 19}, "largest_force_ev_per_angstrom": 0.027, "relaxed_positions_of_atoms_that_moved_over_0.15_angstrom": {"Ge1": [2.35, 3.0, 2.69], "Ge3": [2.12, 9.86, 6.52], "Ge4": [2.38, 8.25, 3.85], "Ge6": [10.29, 7.06, 3.29], "Ge9": [9.05, 8.18, 10.0], "Ge10": [4.53, 5.74, 8.74], "Ge13": [1.43, 4.82, 0.02], "Ge14": [11.77, 9.61, 2.17], "Ge15": [11.07, 7.12, 0.15], "Ge16": [8.21, 3.3, 0.21], "Ge17": [6.26, 8.49, 0.65], "Ge18": [4.97, 2.73, 4.42], "Ge20": [2.72, 9.56, 9.66], "Ge21": [6.94, 7.26, 7.57], "Ge22": [0.99, 5.46, 4.32], "Ge24": [4.17, 11.95, 5.35], "Ge26": [4.57, 10.16, 2.74], "Ge27": [8.53, 8.59, 5.21], "Ge29": [9.4, 11.01, 3.53], "Ge31": [3.78, 6.88, 11.46], "Ge34": [1.09, 2.31, 9.86], "Ge35": [10.01, 1.98, 10.29], "O37": [2.53, 5.93, 12.17], "O38": [8.75, 7.21, 4.15], "O39": [2.2, 8.38, 5.6], "O40": [5.23, 7.13, 7.92], "O41": [8.66, 0.44, 3.13], "O42": [11.82, 8.61, 0.71], "O43": [8.62, 9.77, 10.56], "O44": [2.51, 1.33, 9.82], "O45": [1.36, 5.55, 6.02], "O47": [8.16, 10.06, 4.35], "O48": [9.88, 10.98, 7.59], "O50": [0.41, 11.24, 1.74], "O51": [9.86, 6.9, 1.6], "O52": [7.38, 5.78, 6.74], "O53": [8.74, 4.9, -0.02], "O54": [5.99, 9.24, 11.36], "O55": [7.24, 8.49, 6.38], "O57": [2.88, 5.44, 8.32], "O58": [11.63, 1.36, 10.37], "O59": [13.44, 9.51, 2.88], "O61": [4.77, 5.81, 10.47], "O63": [6.44, 10.48, 8.92], "O64": [5.05, 11.27, 4.02], "O65": [-0.05, 5.5, 0.65], "O66": [6.4, 1.84, 4.02], "O68": [3.58, 10.86, 10.45], "O69": [0.08, 6.91, 10.85], "O72": [-0.54, 8.36, 3.58], "O73": [2.03, 3.58, 1.09], "O74": [9.34, 7.21, 11.46], "O75": [0.49, 10.25, 6.94], "O76": [4.05, 3.27, 3.05], "O77": [3.25, 8.0, 10.22], "O78": [5.4, 4.14, 5.37], "O81": [4.62, 7.74, 0.59], "O82": [6.02, 9.75, 1.89], "O83": [10.05, 8.72, 6.06], "O84": [9.47, 2.1, 11.92], "O86": [3.49, 11.05, 1.68], "O87": [1.92, 0.56, 0.16], "O88": [1.38, 3.82, 3.88], "O89": [2.62, 11.18, 5.47], "O90": [5.44, 4.33, 8.21], "O91": [10.63, 11.26, 4.78], "O93": [7.78, 7.4, 9.09], "O94": [8.91, 0.93, 9.43], "O95": [4.05, 8.66, 3.5], "O96": [2.03, 6.58, 3.48], "O97": [9.0, 2.99, 4.34], "O98": [6.82, 5.94, 1.78], "O101": [10.02, 3.49, 9.37], "O103": [7.46, 12.28, 6.98], "O104": [1.22, 3.81, 10.73], "O105": [3.07, 9.76, 7.97], "O106": [11.16, 5.68, 3.94], "O107": [6.79, 2.77, 11.39], "Ir108": [7.84, 6.62, 0.54]}}]}